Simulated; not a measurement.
{"formula": "La3NiPd2Sn3", "space_group": "P-62m", "property": "phonon-limited electrical resistivity", "method": {"name": "Harmonic phonons and their coupling to the electrons by linear response in r²SCAN, without spin–orbit coupling, and then the Boltzmann equation, whose result our own script scales to the converged plasma energy", "program": "dft", "known_error": "In our tests it gave 0.35 to 1.6 times the measured resistivities of 37 compounds, and typically 0.85 times."}, "notes": ["Ni and Pd are ordered here on sites with like surroundings, over which a real sample may mix them at random. The resistivity is the ordered model's. Scattering by disorder is left out, and can far outweigh the phonons', so the disordered alloy's may be many times higher.", "The mesh of phonons stands for a supercell 12 Å wide. The electrons' smearing of 0.4 eV, with which the phonons were calculated, can hide a weak charge-density wave. For the sums over the Fermi surface, the phonons and their coupling were interpolated onto a much denser mesh.", "The resistivity that is given without an axis is the inverse of the conductivity's mean over directions, the mean free path is a mean too, and the plasma energy a root mean square.", "In our tests on 20 superconductors, λ in r²SCAN was typically 1.5 times the value inferred from experiment."], "caution": "Some of these results are doubtful; see the notes after them.", "structure": {"cell": {"a": 7.684, "c": 4.119}, "sites": [["La", "3f", 0.4117, 0, 0], ["Ni", "1a", 0, 0, 0], ["Pd", "2d", "1/3", "2/3", 0.5], ["Sn", "3g", 0.7619, 0, 0.5]], "relaxed_in": "r²SCAN", "starting_structure": "a calculated one from the Open Quantum Materials Database"}, "values": {"resistivity_300K_microohm_cm": 42, "resistivity_by_axis_300K_microohm_cm": {"a": 60, "c": 26}, "resistivity_rise_300K_percent_per_K": 0.35, "resistivity_77K_microohm_cm": 8.5, "resistivity_of_8nm_wire_along_best_of_three_axes_300K_microohm_cm": 36, "current_weighted_mean_free_path_300K_nm": 14, "drude_lifetime_300K_fs": 29, "electronic_thermal_conductivity_by_wiedemann_franz_300K_W_per_m_K": 17, "plasma_energy_eV": 2.0, "plasma_energy_by_axis_eV": {"a": 1.6, "c": 2.6}, "root_mean_square_fermi_speed_1e6_m_per_s": 0.4, "states_of_both_spins_at_fermi_level_per_eV_per_atom": 0.22, "electron_phonon_coupling_lambda": 0.13, "transport_electron_phonon_coupling": 0.14, "phonon_energy_below_which_half_of_the_transport_coupling_lies_meV": 11, "phonon_energy_below_which_half_of_the_resistivity_at_77K_lies_meV": 11}, "ground_state": {"method": "r²SCAN", "program": "dft", "energy_above_hull_meV_per_atom": 0, "magnetic_order": "none"}, "notes_on_the_results": {"notes": ["In μΩ cm, the resistivity is 1207 times the transport coupling, λ_tr, over the square of the plasma energy in eV, times 0.98 for how fully 300 K excites the phonons, and times 0.98 for the rest: the current favours the states that scatter least, and the bands change within kT of the Fermi level. The rise with temperature and the value at 77 K are by Ziman's formula, which at 77 K lay 10 to 80% above the full Boltzmann equation in our tests.", "The wire is a square one along c, the best of three directions at right angles, whose walls scatter every electron diffusely. Wires in other directions may differ: in our two tests on cubic metals, they gave up to 7% more in NiAl, and about twice as much in ReO₃.", "The mean free path isn't scaled to the converged plasma energy, and its convergence with the mesh for the Fermi surface wasn't checked. With an eighth of the points on the mesh for the Fermi surface, the resistivity comes out within 1%, and changes by up to 2% along single directions, and the wire's differs by 2%. The full mesh's density of states is within 3% of the converged one. The phonons' own mesh wasn't refined. At q = (0, 0, 0.5) and q = (0.5, 0, 0.5) in the reciprocal axes of the cell that is given, where a distortion would double the primitive cell, the phonons are merely interpolated, so an instability there could be missed."]}, "run_times": {"this_property": ["r²SCAN single point, 2 runs (9 atoms): 17 s (54 k-points) and 54 s (588 k-points) on 4 vCPUs (Intel Xeon).", "r²SCAN relaxation (9 atoms, 225 k-points, 2 steps): 34 s on 4 vCPUs (Intel Xeon).", "r²SCAN DFPT electron–phonon coupling with its ground state, Boltzmann resistivity and Eliashberg equations (9 atoms, 324 k-points, 12-point q-mesh, 6,144-point fine k- and q-mesh): 12 min on 60 vCPUs (Intel Xeon).", "Together these used 13 vCPU-hours."]}}